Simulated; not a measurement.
{"formula": "Zr4RhZn", "space_group": "I422", "property": "electric field gradients and quadrupole couplings", "method": {"name": "r²SCAN", "program": "dft", "known_error": "In our tests on 74 crystals, 83 quadrupole couplings of various elements lay typically 10% from the measured ones, and within 25% four times in five, though small ones can be far off."}, "notes": ["The gradients are for atoms at rest. Vzz is the tensor's principal value of largest size. A coupling is the size of eQVzz/h, for the isotope's tabulated quadrupole moment Q (Stone, IAEA, INDC(NDS)-0833, 2021)."], "caution": "Some of these results are doubtful; see the notes after them.", "values": {"sites": {"Zr": {"Vzz_1e21_V_per_m2": -6.96, "asymmetry": 0.74, "isotope": "91Zr", "quadrupole_coupling_size_MHz": 29.6, "highest_NQR_line_MHz": 8.18}, "Rh": {"Vzz_1e21_V_per_m2": -3.24, "asymmetry": 0.0}, "Zn": {"Vzz_1e21_V_per_m2": 1.13, "asymmetry": 0.0, "Vzz_axis": "along c (towards a neighbouring Rh)", "isotope": "67Zn", "quadrupole_coupling_size_MHz": 3.34, "highest_NQR_line_MHz": 1.0}}}, "structure": {"cell": {"a": 6.679, "c": 5.309}, "sites": [["Zr", "8j", 0.1596, 0.6596, 0.25], ["Rh", "2a", 0, 0, 0], ["Zn", "2b", 0, 0, 0.5]], "relaxed_in": "r²SCAN", "starting_structure": "a calculated one from the Alexandria database"}, "ground_state": {"method": "r²SCAN", "program": "dft", "energy_above_hull_meV_per_atom": 17, "magnetic_order": "none"}, "notes_on_the_results": {"notes": ["At Zr and Rh, a coarser mesh of k-points may change the gradient by up to a quarter, or by 0.04 × 10²¹ V/m² where it is small.", "The remaining notes are on the crystal's structure and ground state.", "The crystal lies 17 meV per atom above another structure of this formula, one built by analogy with a form of Zr₄AgZn, in space group P4/mmm."]}, "run_times": {"this_property": ["r²SCAN single point with electric field gradients (6 atoms, 16×16×16 k-mesh): 18 s on 16 vCPUs (AMD EPYC).", "r²SCAN single point with electric field gradients (6 atoms, 1,536 k-points): 47 s on 4 vCPUs (Intel Xeon).", "Together these used 7.9 vCPU-minutes."]}}